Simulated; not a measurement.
{"material": "amorphous Ta₇₉La₁₄Al₇ oxide", "nominal_atomic_percent": {"Al": 2.13, "La": 4.26, "O": 69.6, "Ta": 24.01}, "how_its_cells_were_made": "The learned potential PET-MAD-S 1.6 cooled 6 melts of about 99 atoms (starting temperature 4000 to 4500 K) at 88 to 99 K/ps, with its pressure corrected to DFT's, to 45% of their starting temperature, and then to 300 K in a few ps. VASP, in r²SCAN+rVV10 without spin, then relaxed each glass's atoms and volume at 0 K. Springs kept the hot anions from pairing. So fast a quench leaves more disorder than a real glass has, and the composition may really crystallise or unmix.", "cell": "Number 3 of 6. One cell's values scatter about the glass's.", "atoms_in_the_cell": {"Al": 2, "La": 5, "O": 68, "Ta": 23}, "structure": {"method": "A learned potential's quench, last relaxed in r²SCAN+rVV10 by our DFT code.", "cubic_cell_side_angstrom": 11.221, "positions_angstrom": {"Al": [[1.87, 5.47, 10.67], [1.33, 2.51, 10.32]], "La": [[5.77, 4.15, 6.13], [3.23, 3.26, 1.9], [11.16, 8.04, 6.09], [4.41, 2.69, 9.42], [8.75, 7.91, 1.71]], "O": [[2.66, 9.25, 7.27], [1.55, 5.15, 1.33], [2.45, 5.84, 8.88], [9.31, 7.99, 8.41], [4.23, 7.41, 7.4], [7.09, 0.77, 1.36], [6.63, 5.49, 4.35], [0.37, 5.7, 6.8], [0.72, 7.86, 8.6], [2.27, 7.18, 5.58], [0.57, 6.03, 4.22], [6.29, 0.64, 10.32], [7.7, 9.61, 0.36], [7.97, 3.7, 10.53], [7.64, 2.87, 4.61], [9.5, 0.72, 5.18], [5.93, 2.29, 7.63], [5.1, 4.88, 8.33], [10.05, 3.33, 6.15], [7.1, 7.79, 3.43], [1.53, 3.52, 6.65], [9.11, 6.21, 10.77], [10.74, 3.21, 3.27], [11.22, 3.18, 9.35], [2.2, 7.22, 10.94], [3.1, 9.64, 4.23], [6.59, 6.11, 10.14], [4.88, 7.46, 4.64], [4.36, 7.62, 1.72], [4.86, 10.23, 5.72], [9.46, 9.69, 6.37], [4.38, 7.63, 9.87], [8.95, 1.64, 2.78], [3.73, 4.97, 5.68], [2.16, 9.49, 1.54], [10.3, 3.59, 0.74], [2.49, 3.8, 10.58], [8.65, 10.65, 9.15], [9.5, 4.74, 8.41], [4.54, 5.0, 2.76], [1.94, 4.01, 3.82], [4.81, 1.56, 5.33], [3.95, 1.48, 0.34], [5.09, 1.68, 2.72], [6.65, 8.48, 8.44], [9.23, 6.85, 5.28], [7.06, 3.56, 1.91], [5.01, 10.39, 2.44], [4.61, 9.94, 11.14], [0.17, 5.67, 10.18], [6.79, 0.26, 4.18], [1.09, 1.96, 0.75], [2.23, 1.36, 9.4], [0.17, 0.41, 2.62], [7.27, 8.9, 5.82], [6.82, 6.22, 1.54], [10.45, 8.59, 11.16], [6.76, 6.33, 6.91], [5.07, 4.0, 0.07], [8.98, 9.66, 3.43], [2.4, 9.47, 9.87], [0.52, 9.31, 4.15], [7.24, 11.09, 6.98], [2.75, 0.71, 3.48], [4.1, 0.32, 8.03], [10.05, 6.02, 2.19], [0.67, 10.93, 7.79], [9.63, 0.87, 0.24]], "Ta": [[6.99, 1.99, 2.86], [4.47, 0.02, 4.03], [7.45, 7.04, 5.2], [11.11, 4.07, 7.52], [5.71, 6.67, 8.59], [1.54, 10.36, 3.1], [5.23, 0.26, 0.8], [6.7, 4.76, 0.29], [5.49, 6.54, 2.95], [5.51, 0.62, 6.85], [3.42, 8.54, 0.4], [8.02, 11.19, 10.83], [3.67, 8.41, 5.71], [2.24, 10.84, 8.54], [2.7, 7.66, 8.77], [9.47, 2.44, 4.6], [10.48, 7.44, 9.8], [0.24, 5.01, 2.7], [1.94, 5.01, 5.42], [8.27, 10.4, 4.88], [8.12, 9.42, 7.79], [10.59, 1.79, 1.56], [9.73, 4.47, 10.31]]}}, "density": {"method": "The volume that VASP's r²SCAN+rVV10 gave after the learned potential's quench.", "known_error": "It was 4% from the measured density (root mean square) in 45 oxide glasses and dense films.", "g_per_cm3": 7.05}, "thermal_conductivity": {"method": "Calculated by the harmonic theory of Allen and Feldman, in r²SCAN+rVV10 without spin, by our plane-wave PAW DFT code. That relaxed the cell's atoms again at its volume, to 0.003 eV/Å, and found its force constants by perturbation theory, at 500 eV and Γ. They were interpolated to 4×4×4 wavevectors, with the long-ranged forces of the Born charges. A mode's diffusivity sums its couplings to the others by the heat flux, and we gave that sum's delta function a Gaussian's standard deviation of 1.1 meV, which is four spacings of the lower half of the modes. The modes have Bose–Einstein statistics, and the structure is frozen at every temperature. Anharmonicity, the long free paths of sound waves, any electrons' heat and a film's interfaces are left out.", "known_error": "It usually reads low, and it failed its check on films. For about 55 bulk oxide glasses at room temperature, it gave a median 0.8 of the measured value, and 0.65 to 1.1 for eight in ten. About a quarter of those were measured as diffusivities, which we multiplied by our own heat capacities. For 19 oxide and nitride films the median was 0.8 too, but that range was 0.5 to 1.6, and it predicted the changes between one laboratory's films no better than assuming none. In–Zn and In–Ga–Zn oxides read 0.45 to 0.75, and no oxide of Hf or Zr could be checked. Other temperatures are nearly unchecked, and the cold values can be much lower still, as Si₃N₄'s was at 100 K.", "at_300_k_w_per_m_k": 0.642, "along_x_y_and_z_at_300_k_w_per_m_k": [0.589, 0.626, 0.711], "by_temperature_w_per_m_k": {"100 K": 0.345, "150 K": 0.456, "200 K": 0.537, "250 K": 0.597, "300 K": 0.642, "400 K": 0.703, "500 K": 0.738, "600 K": 0.76}}, "dielectric_response": {"method": "Perturbation theory in r²SCAN+rVV10 by our DFT code, on a shifted 2×2×2 mesh, with the ions' part from the harmonic modes at Γ. One soft mode can dominate that part in a cell.", "known_error": "These weren't themselves checked against measurements. In 356 oxide cells both constants were a median 2% above those of a method in VASP, whose static constant erred by about 25% against measured oxides. That one was 1.6 to 1.8 times too high for five of nine films with much La or Zr, and only 0.4 to 0.6 of the four highest measured constants, those of Nb₂O₅, SrTa₂O₆, LaLuO₃ and a bismuth borate.", "electronic_dielectric_constant": 3.99, "static_dielectric_constant": 18.6, "mean_born_charges_e": {"Al": 3.2, "La": 4.61, "O": -2.37, "Ta": 5.71}}, "run_times": ["r²SCAN+rVV10 relaxation, perturbation theory with a field and Allen–Feldman sums in our DFT code (98 atoms): 563 s on 16 vCPUs (AMD EPYC)."]}